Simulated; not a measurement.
{"formula": "W2MoTe4Se2", "space_group": "P-6m2", "property": "relaxed structure and formation energy", "method": {"name": "r²SCAN+rVV10", "program": "our DFT code", "known_error": "On layered crystals in our tests, it missed measured formation enthalpies by 0.08 eV per atom and volumes by 1.9% on average. Its competing phases and elements may have used any of our builds. Put on one zero, their energies agreed within 0.13 meV per atom in nine of ten, but about one magnetic run in fifty ended in another state."}, "notes": ["A learned potential took the relaxation's first steps, and DFT finished it. No distortion of lower symmetry was looked for, except any that an order of spins or orbitals brings, so the crystal may be unstable against one.", "The hull is built from a list of measured and predicted phases of these elements, in the same method. Most of those were relaxed by a learned potential and then loosely by DFT, which in a few left the potential's cell as it was.", "In our tests the cohesive energies of 22 transition metals missed by 0.4 eV per atom on average, and a compound carries its elements' errors in proportion.", "A label such as Te1 counts that element's sites, in the structure's order.", "Through its 6 Te, W shares edges with 6 W. Through its 6 Se, Mo shares edges with 6 Mo.", "The formation energy is relative to bcc W, bcc Mo, trigonal Te and trigonal Se.", "With spin–orbit coupling a gap in r²SCAN+rVV10 is usually too narrow, so it needn't be nearer the real one than the gap without."], "caution": "Some of these results are doubtful; see the notes after them.", "values": {"formation_energy_eV_per_atom": -0.269, "energy_above_hull_meV_per_atom": 76, "cohesive_energy_eV_per_atom": 4.52, "band_gap_eV": 0.25, "gap_is_direct": true, "least_direct_gap_eV": 0.25, "density_g_per_cm3": 8.46, "volume_Å3_per_atom": 24.67, "magnetic_order": "none", "formation_energy_with_spin_orbit_eV_per_atom": -0.248, "band_gap_with_spin_orbit_eV": 0.0, "states_at_fermi_level_with_spin_orbit_per_eV_per_atom": 0.014, "dimensions_of_bonding": 2, "is_polar": false, "nearest_neighbours_Å": {"Mo–Se": 2.56, "W–Te": 2.71}, "neighbours": {"W": "6 Te at 2.71 Å and 6 W at 3.46 Å [WTe₆ trigonal prism]", "Mo": "6 Se at 2.56 Å [MoSe₆ trigonal prism]", "Te1": "3 W at 2.71 Å", "Te2": "3 W at 2.71 Å", "Se": "3 Mo at 2.56 Å"}, "shortest_distances_of_other_pairs_Å": {"Mo–Mo": 3.46}, "lowest_mixture_of_other_formulas": [{"formula": "MoTe2", "space_group": "P6_3/mmc", "share_of_atoms": 0.333, "formation_energy_eV_per_atom": -0.306, "structure_is_from": "the Materials Project"}, {"formula": "WSe2", "space_group": "P6_3/mmc", "share_of_atoms": 0.333, "formation_energy_eV_per_atom": -0.614, "structure_is_from": "the Materials Project"}, {"formula": "WTe2", "space_group": "Pmn2_1", "share_of_atoms": 0.333, "formation_energy_eV_per_atom": -0.115, "structure_is_from": "the Materials Project"}], "energy_above_that_mixture_meV_per_atom": 76}, "structure": {"cell": {"a": 3.457, "c": 21.459}, "sites": [["W", "2g", 0, 0, 0.3161], ["Mo", "1c", "1/3", "2/3", 0], ["Te", "2h", "1/3", "2/3", 0.2307], ["Te", "2h", "1/3", "2/3", 0.4015], ["Se", "2g", 0, 0, 0.075]], "relaxed_in": "r²SCAN+rVV10", "before_relaxation": {"source": "a calculated one from the Alexandria database", "space_group": "P-6m2", "cell": {"a": 3.477, "c": 22.826}, "sites": [["W", "2g", 0, 0, 0.3132], ["Mo", "1c", "1/3", "2/3", 0], ["Te", "2h", "1/3", "2/3", 0.2321], ["Te", "2h", "1/3", "2/3", 0.3942], ["Se", "2g", 0, 0, 0.0711]]}}, "notes_on_the_results": {"notes": ["The values with spin–orbit coupling rest on a further run, with no atom moved. All the others leave it out. In our tests on six compounds, our DFT code and VASP differed by 0.01 eV per atom on average in the coupling's effect on the formation energy. The states at the Fermi level that it has with the coupling are averaged over about 0.1 eV, and the mesh of k-points doesn't resolve so few.", "With a gap as narrow as this crystal's, r²SCAN+rVV10 can put the wrong valley lowest, as it does in Ge.", "The strongest bonds, judged by their lengths, form layers, and the shortest contact between those is Te–Se at 3.89 Å.", "Another structure of this formula, one from the Materials Project in space group P3m1, lies 24 meV per atom below the crystal. That structure has a formation energy of −0.293 eV per atom and 24.7 Å³ per atom, and is listed with 9 atoms in its primitive cell. On its own mesh of k-points, that structure's gap is 0.5 eV in r²SCAN+rVV10 (a full calculation, which looks between those k-points, may find it up to 1 eV narrower, or closed).", "No moments survive from a start with parallel spins.", "The band gap is direct, at H. The conduction bands are as low at K, to within 0.01 eV.", "With spin–orbit coupling it has no gap, as the valence and conduction bands touch.", "In r²SCAN+rVV10, a gap as narrow as this crystal's is often half the real one, or less."]}, "run_times": {"relaxation_and_ground_state": ["The learned potential PET-MAD, first guess at the structure, which DFT may not use (9 atoms): 12 s on 4 vCPUs (AMD EPYC).", "Our DFT code, r²SCAN+rVV10 single point, 5 runs (9 atoms): from 8 s (98 k-points, light settings) to 14 s (288 k-points) on 4 vCPUs (AMD EPYC), summing to 53 s.", "Our DFT code, r²SCAN+rVV10 relaxation, 3 runs (9 atoms): from 9 s (162 k-points, 2 steps) to 12 s (162 k-points, 7 steps) on 16 vCPUs (AMD EPYC), summing to 31 s.", "Our DFT code, r²SCAN+rVV10 single point with band energies (9 atoms, 162 k-points, bands at 80 k-points): 12 s on 16 vCPUs (AMD EPYC).", "Our DFT code, r²SCAN+rVV10 single point with band energies (9 atoms, 162 k-points, bands at 18 k-points): 15 s on 4 vCPUs (AMD EPYC).", "Our DFT code, r²SCAN+rVV10+SOC single point with band energies (9 atoms, 98 k-points, bands at 10 k-points): 18 s on 16 vCPUs (AMD EPYC).", "Our DFT code, r²SCAN+rVV10+SOC single point with density of states (9 atoms, 162 k-points, 1,296-point k-mesh for the density of states): 2.2 min on 16 vCPUs (AMD EPYC).", "Together these used 56 vCPU-minutes."]}}